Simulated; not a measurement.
{"material": "amorphous Ge₃₅Te₃₅Se₃₀", "family": "infrared chalcogenide glasses", "design": {"base": "Ge", "second": "Te", "second_percent": 35, "third": "Se", "third_percent": 30, "fourth": null, "fourth_percent": 0}, "nominal_atomic_percent": {"Ge": 35.0, "Se": 30.0, "Te": 35.0}, "method": "One cell of this glass, which learned potentials quenched from the melt and DFT then relaxed. One cell's values scatter about the glass's. The melts were cooled under a load, which was chosen to bring six trial glasses near their measured densities. So fast a quench leaves more disorder than a real glass has, and the composition may really crystallise or unmix. VASP then calculated the cells in r²SCAN+rVV10 at one k-point, without spin. A learned potential proposes how the ions follow a strain or a field, and directions in which it slides are pinned. That can leave one cell's modulus a fifth too high. The moduli are Voigt's averages, an upper bound. Neighbours are counted within 0.4 Å of the sum of their covalent radii but not across four-membered rings, and their means are over the atoms. The mean bond length averages each kind of bond's median. The formation energy is from the elements' crystals and molecules, with no correction. The electrons' responses are plain r²SCAN's. The spectrum is of independent electrons on a finer mesh, with the empty bands raised by HSE06's shift. Tauc's line is fitted where α is 100,000 to 400,000 per cm. The index is at 1550 nm, from that spectrum alone. The index leaves out the defects' absorption, below the Tauc gap or under 0.25 eV in r²SCAN. A nearly gapless cell's index can be a fifth from the others'.", "check_against_measurements": {"summary": "Against measurements on chalcogenide films and glasses, this method's mean error, and its root-mean-square error in a change, were: density 3% low and 4% (32 cases, and 1 with no value); Young's modulus 14% low and 20% (32 cases); index 7% high and 11% (18 cases); dielectric constant κ 4% high and 24% (8 cases, and 2 with no value); Tauc gap 22% low and 29% (27 cases). Over amorphous materials of all sorts, they were 1% high and 2% for 50 bond lengths, and 1% high and 13% for 53 coordination numbers. Between like materials the Tauc gap did no better than predicting no change. There were too few cases to judge dielectric constant κ. No formation energy or thermal conductivity was compared.", "properties": {"density": {"bar": "met", "least_change_taken_as_resolved": "10%"}, "Young's modulus": {"bar": "missed, with an error in a change of 20%, against a bar of 13% and 44% for predicting no change", "least_change_taken_as_resolved": "22%"}, "refractive index": {"bar": "missed, with an error in a change of 11%, against a bar of 3.5% and 22% for predicting no change", "least_change_taken_as_resolved": "13%"}, "mean bond length": {"bar": "missed, with an error in a change of 2.7% among films, against a bar of 2% and 22% for predicting no change", "least_change_taken_as_resolved": "4%"}, "mean coordination number": {"bar": "missed, with an error in a change of 13% (15% among films), against a bar of 10% and 69% for predicting no change", "least_change_taken_as_resolved": "17%"}}, "failed": {"Tauc gap, between like materials": "an error in a change of 29%, against a bar of 9% and 24% for predicting no change"}}, "atoms_in_the_cell": {"Ge": 35, "Se": 30, "Te": 35}, "density_g_per_cm3": 4.85, "youngs_modulus_gpa": 20.963, "mean_coordination": 2.68, "mean_bond_length_angstrom": 2.522, "formation_energy_ev_per_atom": -0.077, "static_dielectric_constant": 13.898, "refractive_index": 3.295, "tauc_gap_ev": 0.804, "bulk_modulus_gpa": 15.494, "shear_modulus_gpa": 8.224, "electronic_dielectric_constant": 9.54, "hse06_gap_between_levels_at_gamma_ev": 1.102, "failures": [], "structure_from_the_learned_potential": {"cubic_cell_side_angstrom": 14.803, "positions_angstrom": {"Ge": [[10.544, 4.605, 4.504], [4.691, 3.73, 10.866], [5.977, 12.121, 7.443], [12.452, 5.815, 6.619], [14.608, 0.395, 5.669], [3.723, 10.18, 12.819], [11.718, 2.41, 6.931], [11.68, 8.056, 14.507], [2.788, 3.059, 14.296], [13.75, 7.445, 10.867], [9.537, 0.483, 0.523], [10.618, 5.287, 12.155], [11.722, 1.564, 12.48], [8.385, 2.456, 3.585], [13.022, 12.813, 3.192], [12.656, 14.636, 9.196], [0.938, 1.195, 2.388], [11.466, 9.732, 11.386], [9.475, 1.534, 11.328], [4.306, 7.069, 11.354], [11.236, 10.28, 2.997], [3.192, 8.236, 4.686], [0.326, 13.598, 2.046], [1.818, 9.737, 1.726], [5.006, 0.055, 10.439], [7.726, 0.491, 12.872], [2.235, 3.993, 10.834], [1.187, 12.102, 14.208], [9.125, 10.428, 6.157], [5.905, 5.507, 3.87], [5.472, 8.612, 1.79], [4.153, 5.577, 6.978], [0.929, 7.056, 9.08], [3.129, 13.712, 5.947], [11.037, 11.544, 8.313]], "Se": [[12.102, 8.249, 2.06], [8.87, 13.476, 13.95], [11.796, 0.985, 0.036], [6.862, 6.682, 2.005], [1.331, 1.953, 4.636], [0.871, 13.075, 5.482], [14.285, 1.211, 7.971], [10.989, 9.408, 7.275], [11.354, 12.205, 1.589], [11.655, 4.445, 8.376], [9.011, 9.94, 3.829], [13.139, 14.642, 11.518], [4.95, 9.621, 3.876], [0.044, 10.142, 0.192], [14.518, 13.888, 14.547], [10.62, 6.797, 5.362], [5.345, 5.702, 9.656], [1.091, 9.102, 3.891], [13.706, 9.881, 10.721], [9.618, 12.688, 6.782], [11.078, 10.193, 13.663], [13.192, 12.505, 8.3], [3.63, 11.828, 7.285], [12.838, 10.931, 4.638], [6.035, 2.123, 9.737], [9.682, 4.078, 2.371], [2.246, 6.048, 12.092], [10.076, 11.456, 10.48], [8.087, 2.181, 14.557], [3.777, 9.201, 10.562]], "Te": [[3.286, 7.895, 0.592], [12.845, 3.938, 12.445], [6.877, 9.701, 7.206], [14.183, 7.653, 6.986], [4.803, 13.748, 3.953], [6.386, 11.177, 12.856], [9.049, 3.093, 6.05], [3.372, 1.178, 7.191], [5.158, 14.661, 13.007], [13.071, 3.999, 4.789], [6.837, 13.965, 5.799], [6.32, 7.062, 13.063], [5.863, 2.946, 3.28], [7.575, 9.0, 11.6], [9.725, 6.353, 14.33], [6.874, 10.609, 0.775], [13.851, 7.006, 13.527], [8.672, 3.988, 11.002], [12.328, 0.253, 4.417], [6.67, 12.952, 9.82], [2.766, 12.259, 1.623], [2.284, 12.299, 11.917], [9.023, 14.779, 3.016], [5.164, 3.886, 13.473], [10.176, 0.673, 8.889], [10.992, 7.264, 10.363], [1.428, 4.735, 0.954], [1.076, 4.441, 8.594], [1.292, 2.148, 12.386], [3.298, 5.712, 4.028], [14.215, 2.895, 1.085], [2.564, 0.113, 9.544], [3.255, 1.103, 1.18], [6.732, 6.218, 6.171], [3.245, 8.158, 7.284]]}}, "structure_relaxed_by_dft": {"cubic_cell_side_angstrom": 14.752, "positions_angstrom": {"Ge": [[10.451, 4.515, 4.592], [4.643, 3.658, 10.834], [5.879, 12.032, 7.433], [12.4, 5.87, 6.612], [14.435, 0.509, 5.737], [3.555, 10.04, 12.647], [11.695, 2.475, 7.113], [11.691, 8.134, 14.45], [2.654, 3.268, 14.359], [13.549, 7.435, 10.53], [9.499, 0.423, 0.601], [10.474, 5.342, 12.186], [11.684, 1.563, 12.575], [8.325, 2.266, 3.703], [13.025, 12.976, 3.152], [12.582, 14.663, 9.302], [0.691, 1.196, 2.433], [11.351, 9.771, 11.313], [9.436, 1.51, 11.43], [4.379, 7.056, 11.165], [11.287, 10.306, 2.992], [3.27, 8.124, 4.559], [0.61, 13.43, 2.265], [2.174, 9.665, 1.463], [4.918, 0.005, 10.424], [7.637, 0.474, 12.918], [2.206, 3.99, 10.78], [1.411, 12.151, 14.109], [9.069, 10.417, 6.129], [5.921, 5.327, 3.86], [5.624, 8.299, 1.665], [4.147, 5.504, 6.922], [0.975, 7.086, 8.961], [3.004, 13.708, 6.01], [10.923, 11.622, 8.32]], "Se": [[12.181, 8.281, 2.03], [8.791, 13.391, 13.961], [11.777, 0.865, 0.16], [6.972, 6.355, 1.958], [1.231, 1.998, 4.674], [0.709, 13.101, 5.748], [14.132, 1.371, 8.064], [10.899, 9.458, 7.353], [11.316, 12.219, 1.587], [11.571, 4.605, 8.443], [9.061, 9.871, 3.808], [13.109, 14.585, 11.607], [5.144, 9.345, 3.743], [0.278, 10.16, 0.139], [14.715, 13.885, 14.653], [10.571, 6.774, 5.298], [5.335, 5.59, 9.515], [1.331, 9.179, 3.643], [13.516, 9.873, 10.401], [9.466, 12.696, 6.762], [11.204, 10.299, 13.614], [13.079, 12.605, 8.25], [3.515, 11.811, 7.38], [12.846, 11.026, 4.599], [6.02, 2.046, 9.741], [9.607, 3.891, 2.471], [2.284, 6.108, 11.933], [9.993, 11.571, 10.51], [8.103, 2.18, 14.583], [3.866, 9.18, 10.329]], "Te": [[3.455, 7.624, 0.429], [12.718, 4.049, 12.526], [6.763, 9.619, 7.011], [14.239, 7.617, 6.771], [4.604, 13.518, 3.955], [6.318, 11.001, 12.941], [8.967, 2.98, 6.148], [3.364, 1.259, 7.195], [5.061, 14.665, 13.003], [12.988, 3.923, 4.921], [6.617, 13.927, 5.772], [6.439, 6.977, 12.804], [5.812, 2.74, 3.387], [7.603, 9.048, 11.428], [9.7, 6.459, 14.389], [7.193, 10.201, 0.717], [13.762, 7.074, 13.236], [8.564, 3.952, 11.094], [12.082, 0.313, 4.611], [6.584, 12.843, 9.821], [3.537, 11.837, 0.9], [2.175, 12.162, 11.655], [8.956, 14.555, 3.064], [5.074, 3.948, 13.465], [10.086, 0.682, 8.967], [10.735, 7.302, 10.331], [1.171, 4.958, 0.968], [1.128, 4.472, 8.491], [1.188, 2.27, 12.441], [3.314, 5.579, 3.951], [14.014, 3.01, 1.102], [2.486, 0.197, 9.527], [3.086, 1.344, 1.312], [6.748, 6.143, 6.127], [3.302, 8.161, 7.174]]}}, "run_times": ["melt and quench on a learned NEP in LAMMPS, and an anneal on PET-MAD-S 1.6, 6 runs (100 atoms): 1,183 to 1,286 s each on 4 vCPUs (AMD EPYC).", "r²SCAN+rVV10 relaxation in VASP, 6 runs (100 atoms): 531 to 2,215 s each on 16 vCPUs (AMD EPYC, Intel Xeon).", "r²SCAN response to a field in VASP, 4 runs (100 atoms): 1,477 to 8,936 s each on 16 vCPUs (AMD EPYC, Intel Xeon).", "r²SCAN+rVV10 elastic constants in VASP, with no result: 1,610 s on 16 vCPUs (Intel Xeon).", "HSE06 levels in VASP, 4 runs (100 atoms): 222 to 310 s each on 16 vCPUs (AMD EPYC, Intel Xeon).", "r²SCAN optical spectrum in VASP, 4 runs (100 atoms): 619 to 725 s each on 16 vCPUs (AMD EPYC, Intel Xeon).", "r²SCAN+rVV10 force constants in VASP, 3 runs (100 atoms): 318 to 828 s each on 16 vCPUs (AMD EPYC).", "r²SCAN+rVV10 elastic constants in VASP, 5 runs (100 atoms): 626 to 1,199 s each on 16 vCPUs (AMD EPYC, Intel Xeon)."]}